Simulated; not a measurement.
{"formula": "Fe2Ni5", "space_group": "C2/c", "property": "Bader charges", "method": {"name": "r²SCAN, with Bader's analysis of the density", "program": "our DFT code", "known_error": "In our tests on over 100 crystals, our DFT code's and VASP's mean charges of an element differed by 0.01 e in the median, and by about 0.3 e at most, in perchlorates, where our DFT code's match a calculation with all the electrons."}, "notes": ["Sites are numbered by element in the order of the structure's list, and are given only where an element's atoms differ by 0.05 e or more.", "A Bader charge is not an oxidation state: in a salt it's usually smaller, and in an alloy it also counts how the atoms share the space.", "Our own script averages the atoms' charges, and gives any maximum of the density on a bond between two like atoms of a non-metal or metalloid to those atoms.", "Electrons between the atoms, as in an electride, count as an atom's unless the density has a maximum there.", "The remaining notes are on the crystal's structure and ground state.", "r²SCAN puts the magnetic metals Cr, Fe and Co too low in energy beside many of their compounds, so one that has been made can seem unstable, most of all where that element is among its competing phases.", "r²SCAN can give a metal moments that are too large, or that the real one lacks, and can choose the wrong order."], "structure": {"cell": {"a": 11.104, "b": 4.288, "c": 6.444, "beta": 93.59}, "sites": [["Fe", "8f", 0.0763, 0.1754, 0.1067], ["Ni", "4e", 0, 0.6737, 0.25], ["Ni", "8f", 0.1418, 0.3278, 0.4652], ["Ni", "8f", 0.2137, 0.1703, 0.8203]], "relaxed_in": "r²SCAN", "starting_structure": "a calculated one from the Alexandria database"}, "values": {"mean_charges_e": {"Fe": 0.43, "Ni": -0.17}, "charges_of_unlike_sites_e": {"Ni1": -0.25, "Ni2": -0.17, "Ni3": -0.14}, "mean_basin_volumes_Å3": {"Fe": 10.4, "Ni": 11.2}}, "ground_state": {"method": "r²SCAN", "program": "our DFT code", "energy_above_hull_meV_per_atom": 74, "magnetic_order": "ferromagnetic"}, "run_times": {"this_property": ["Our DFT code, r²SCAN single point with Bader charges (14 atoms, 600 k-points, spin-polarised): 97 s on 16 vCPUs (AMD EPYC)."]}}